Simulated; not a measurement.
{"formula": "ScAlO3", "space_group": "Pnma", "property": "band gap", "method": {"name": "HSE06, without phonons or spin–orbit coupling, but for the values that name the coupling", "program": "dft"}, "notes": ["HSE06's band edges were sought on its k-mesh, at points where the ground state's bands lie at or near their edges, and where its own levels pointed to a narrower gap. So a place that symmetry doesn't fix is usually taken from those bands, and is only rough.", "Coordinates of k are in the reciprocal axes of the conventional cell."], "structure": {"cell": {"a": 5.223, "b": 7.211, "c": 4.928}, "sites": [["Sc", "4c", 0.0695, 0.25, 0.4783], ["Al", "4a", 0, 0, 0], ["O", "4c", 0.4555, 0.25, 0.6208], ["O", "8d", 0.1948, 0.5617, 0.6916]], "relaxed_in": "r²SCAN", "starting_structure": "a measured one from the Crystallography Open Database"}, "values": {"band_gap_eV": 6.57, "gap_type": "indirect", "valence_top_at": "Γ", "conduction_bottom_at": "near k = (0, 0, 0.43)", "least_direct_gap_eV": 6.74, "least_direct_gap_at": "Γ", "band_gap_with_spin_orbit_eV": 6.57}, "ground_state": {"method": "r²SCAN", "program": "dft", "energy_above_hull_meV_per_atom": 14, "band_gap_eV": 5.19, "magnetic_order": "none"}, "notes_on_the_results": {"notes": ["Spin–orbit coupling doesn't change the gap in r²SCAN on this structure, and so is taken not to change HSE06's."], "on_the_method": {"known_error": "In our tests on 19 crystals other than halides to which it gave over 6 eV, HSE06 missed the measured gap, mostly an edge of absorption, by 0.65 eV on average, and was usually too narrow."}}, "run_times": {"this_property": ["HSE06 single point with band energies (20 atoms, 36 k-points, bands at 4 k-points): 62 s on 16 vCPUs (Intel Xeon).", "r²SCAN+SOC single point with band energies (20 atoms, 72 k-points, with a search for the band edges): 1.9 min on 16 vCPUs (AMD EPYC).", "Together these used 47 vCPU-minutes.", "Of these, the runs added for a study of the band edges with spin–orbit coupling used 30 vCPU-minutes."]}}